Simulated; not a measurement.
{"formula": "Eu5SiO4Cl6", "space_group": "C2/c", "property": "a calculation that gave no result", "of": {"calculation": "magnetocrystalline anisotropy", "settings": {"functional": "r2SCAN", "self-consistent": true}}, "method": {"name": "magnetocrystalline anisotropy, for the crystal as relaxed in r²SCAN", "program": "dft"}, "notes": ["The remaining notes are on the crystal's structure and ground state.", "r²SCAN can make the volume of a compound of divalent Eu 5% too small.", "r²SCAN puts europium's filled 4f states too high, so the real gap may be much wider than r²SCAN's.", "r²SCAN can choose the wrong magnetic order, or give one to a crystal that really has none."], "structure": {"cell": {"a": 8.918, "b": 13.93, "c": 11.102, "beta": 103.41}, "sites": [["Eu", "4e", 0, 0.7004, 0.25], ["Eu", "8f", 0.054, 0.1293, 0.4812], ["Eu", "8f", 0.1519, 0.4212, 0.1316], ["Si", "4e", 0, 0.9223, 0.25], ["O", "8f", 0.0818, 0.0187, 0.8744], ["O", "8f", 0.1291, 0.1484, 0.7126], ["Cl", "4c", 0.25, 0.25, 0], ["Cl", "4e", 0, 0.2546, 0.25], ["Cl", "8f", 0.1307, 0.3507, 0.5477], ["Cl", "8f", 0.176, 0.4694, 0.8601]], "relaxed_in": "r²SCAN", "starting_structure": "a measured one from the Crystallography Open Database"}, "ground_state": {"method": "r²SCAN", "program": "dft", "energy_above_hull_meV_per_atom": 0, "magnetic_order": "ferromagnetic"}, "notes_on_the_results": {"notes": ["The anisotropy is not settled, since the spins' response to spin–orbit coupling comes out unstable. An unstable response may be the method's fault, or the calculated collinear order may be no minimum."]}, "run_times": {"this_calculation": ["r²SCAN single point with force-theorem magnetic anisotropy, stopped by an error, 3 runs (32 atoms, 18 k-points, spin-polarised): 2.5 to 3.9 min each on 16 vCPUs (AMD EPYC), summing to 9.4 min."]}}